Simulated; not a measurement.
{"formula": "BiCuP2Se6", "space_group": "R-3", "property": "electric field gradients and quadrupole couplings", "method": {"name": "r²SCAN+rVV10", "program": "dft", "known_error": "In our tests on 74 crystals, 83 quadrupole couplings of various elements lay typically 10% from the measured ones, and within 25% four times in five, though small ones can be far off."}, "notes": ["The gradients are for atoms at rest. Vzz is the tensor's principal value of largest size. A coupling is the size of eQVzz/h, for the isotope's tabulated quadrupole moment Q (Stone, IAEA, INDC(NDS)-0833, 2021, and for Bi arXiv:2503.19488). A site's number counts its element's sites in the structure's order. The gradients are calculated with harder PAW data than usual, which can change the gradients at elements other than Bi by about a tenth.", "Spin–orbit coupling is left out, which can move the gradients at and beside Bi. In our tests it moved some heavy elements' by next to nothing, and Bi's in Bi₂Se₃ by over half.", "The remaining notes are on the crystal's structure and ground state.", "r²SCAN+rVV10 puts Cu's and Ag's filled d levels too high, so such a compound's gap is typically 0.6 to 1.1 eV too narrow, and can close.", "With spin–orbit coupling a gap in r²SCAN+rVV10 is usually too narrow, so it needn't be nearer the real one than the gap without."], "caution": "The crystal's structure or ground state is in some doubt; see the notes after the results.", "structure": {"cell": {"a": 6.569, "c": 40.469}, "sites": [["Bi", "6c", 0, 0, 0.0909], ["Cu", "6c", 0, 0, 0.3837], ["P", "6c", 0, 0, 0.2205], ["P", "6c", 0, 0, 0.2765], ["Se", "18f", 0.0059, 0.3544, 0.3723], ["Se", "18f", 0.0093, 0.6245, 0.1272]], "relaxed_in": "r²SCAN+rVV10", "starting_structure": "a calculated one from the Open Quantum Materials Database"}, "values": {"sites": {"Bi": {"Vzz_1e21_V_per_m2": 3.01, "asymmetry": 0.0, "Vzz_axis": "along c", "isotope": "209Bi", "quadrupole_coupling_size_MHz": 30.7, "highest_NQR_line_MHz": 5.12}, "Cu": {"Vzz_1e21_V_per_m2": 5.32, "asymmetry": 0.0, "isotope": "63Cu", "quadrupole_coupling_size_MHz": 28.3, "highest_NQR_line_MHz": 14.2}, "P1": {"Vzz_1e21_V_per_m2": 1.25, "asymmetry": 0.0}, "P2": {"Vzz_1e21_V_per_m2": -1.28, "asymmetry": 0.0}, "Se1": {"Vzz_1e21_V_per_m2": 42.3, "asymmetry": 0.24}, "Se2": {"Vzz_1e21_V_per_m2": 41.7, "asymmetry": 0.68}}}, "ground_state": {"method": "r²SCAN+rVV10", "program": "dft", "energy_above_hull_meV_per_atom": 5, "magnetic_order": "none"}, "notes_on_the_results": {"notes": ["By Löwdin's projections, Bi's p orbital along the axis of Vzz holds 0.76 electrons, and the two across it 0.77 each on average. These counts move charge from anions to cations, so they compare only between sites with like neighbours, and to about 0.03 electron. In our tests an imbalance of under 0.2 electron followed the gradient poorly.", "The remaining notes are on the crystal's structure and ground state.", "The ground state's band edges weren't searched for again with spin–orbit coupling, so its gap with that may be too wide."]}, "run_times": {"this_property": ["r²SCAN+rVV10 single point with electric field gradients (20 atoms, 98 k-points, 800 eV cutoff): 47 s on 16 vCPUs (AMD EPYC).", "r²SCAN+rVV10 single point (20 atoms, 98 k-points): 25 s on 16 vCPUs (AMD EPYC).", "Together these used 19 vCPU-minutes."]}}